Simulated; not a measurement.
{"formula": "Y2C", "space_group": "Cmcm", "property": "magnetic moments under pressure", "method": {"name": "r²SCAN, from cells of slightly less and more volume with the shape and atoms relaxed, at 0 K", "program": "dft", "known_error": "In our tests of r²SCAN on three strongly magnetic metals, the net moment's fall with pressure was within 12% of the measured one in two of them, but three times too small in YFe₂, and in 29 crystals whose d ln m/d ln V was 1 or more, another meta-GGA found no magnetic order in half, and typically differed by a factor of two in the rest."}, "notes": ["The remaining notes are on the crystal's structure and ground state.", "r²SCAN can give a metal moments that are too large, or that the real one lacks, and can choose the wrong order."], "caution": "Some of these results are doubtful; see the notes after them.", "values": {"log_moment_slope_with_log_volume": -0.17, "hydrostatic_bulk_modulus_GPa": 56.1}, "structure": {"cell": {"a": 3.572, "b": 15.439, "c": 5.138}, "sites": [["Y", "4c", 0, 0.0828, 0.25], ["Y", "4c", 0, 0.3, 0.25], ["C", "4c", 0, 0.6871, 0.25]], "relaxed_in": "r²SCAN", "starting_structure": "a calculated one from the Alexandria database"}, "ground_state": {"method": "r²SCAN", "program": "dft", "energy_above_hull_meV_per_atom": 84, "magnetic_order": "ferromagnetic", "kind_of_order_is_decided_in_this_method": false}, "notes_on_the_results": {"notes": ["With 2% less and more volume (steps of 0.02 in ln V), and the shape and atoms relaxed, in the same magnetic order, the pressure changes by +1.18 and −1.06 GPa, which is a bulk modulus of 56.1 GPa. Each 1% of volume changes a by 0.26%, b by 0.57% and c by 0.17%.", "The integral of the spin density's size, which is 0.24 μB per atom, changes by +0.45% when squeezed and by −0.25% when stretched, so d ln m/d ln V is −0.17. The net moment changes by −0.018 and +0.020 μB per formula unit.", "In this method a strain lowers the structure's energy, so it is mechanically unstable, and these results are for it with its symmetry kept.", "The remaining notes are on the crystal's structure and ground state.", "The crystal lies 84 meV per atom above another structure of this formula, a measured one (COD 1531888) in space group R-3m."]}, "run_times": {"this_property": ["r²SCAN relaxation in a fixed cell, 6 runs (6 atoms, 756 k-points, spin-polarised): from 12 s (2 steps) to 62 s (4 steps) on 16 vCPUs, summing to 3.1 min."]}}